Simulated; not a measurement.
{"fragment": "CH2NH2", "formula": "CH4N", "face": "NiAl(110)", "about": "Part of a network of reactions for the thermal atomic layer deposition of NiAl on itself. The slab was cut from the crystal at rev-vdW-DF2's lattice (a = 2.881 Å), and is 6.2 Å thick, with its lowest 50% of atoms held and Al and Ni outermost. In rev-vdW-DF2 it had the lowest surface energy of 8 endings of 5 low-index faces that aren't polar, each in its smallest cell, at chemical potentials midway between those of the film's equilibria with its two neighbouring solids. In rev-vdW-DF2's tests of this slab with Cl, CO and an adatom, a finer k-mesh than the energies' moved an energy of adsorption by up to 0.02 eV (1.2%), a wider cell (where the site was the same) by 0.01 eV (1.1%), and more held layers by 0.04 eV (2.9%), where the percentages are of those energies' mean size.", "method": "Plane-wave PAW DFT. rev-vdW-DF2 made the structures and vibrations, from starts that learned potentials proposed, and r²SCAN+rVV10, optB88-vdW and RPBE are single points on those structures. optB88-vdW is close kin to rev-vdW-DF2, so their agreement shows little, and RPBE has no dispersion, so it binds large fragments too weakly. A star marks what is adsorbed. Each fragment is alone in its cell on a clean face, where a film that grows is crowded and rough. Energies are electronic, with no zero-point energy unless they say so. The slab is Al32Ni32, with its lowest 32 atoms held, in a cell of 0.94 nm² by 22.5 Å, with a dipole correction. Its k-mesh is 2×2 shifted for structures and 3×3 for energies, which are extrapolated from a Gaussian smearing of 0.2 eV. Each energy had a search for lower electronic states. rev-vdW-DF2's also tested for a magnet, and the other methods have spin only where it found one. Free molecules and solids were relaxed in rev-vdW-DF2 too, in cells and meshes of their own, and each method has one cutoff for them and the slab. Atoms count as bonded within 1.22 times the sum of their covalent radii plus 0.1 Å, and hollows of different stacking aren't told apart. Wavenumbers are with the slab held still, so by the reduced mass the stretch of a bond to one of its atoms is too low, by up to about half where that atom is much the lighter.", "search": "The learned potential PET-MAD relaxed 40 starts, which were made by docking it at random sites. It then tried 16 changes to the lowest. Another learned potential relaxed 96 more starts. DFT relaxed 5 of the proposed structures.", "known_errors": ["Against 9 binding energies of H, O and small molecules on Ru, Rh and Ir, derived from measurements, the mean absolute error was 0.33 eV (29% of the mean size) in rev-vdW-DF2, 0.49 (43%) in r²SCAN+rVV10, 0.33 (29%) in optB88-vdW and 0.29 (25%) in RPBE. In rev-vdW-DF2, all of them were too strong. RPBE's error is mostly that of NH₃ and two alkanes, which it binds too weakly or not at all. In rev-vdW-DF2, 7 differences between them of over 0.2 eV (0.61 on average) were 25% off, and 100% had the right sign. So rev-vdW-DF2 missed our pass mark (0.2 eV and 25%, with differences under 50% off and 85% right in sign). Trends between faces are barely tested. No measured case had a halogen, a precursor or a large ligand, or was on Mo or a compound.", "A random 75 early fragments were searched again, about three times as hard and from another seed. In rev-vdW-DF2 that found a state over 0.1 eV lower (3% of a mean formation energy) in 6 of them, by at most 0.8 eV. The larger ones among them had had about 50 to 65 starts on PET-MAD, where later ones have 112."], "formation_energy_eV": {"reaction": "CH4(g) + NH3(g) → CH2NH2* + 1.5 H2(g)", "rev-vdW-DF2": 0.89, "r²SCAN+rVV10": 0.89, "optB88-vdW": 0.88, "RPBE": 1.7, "range": "0.82 eV, 75% of their mean size (0.01 eV without RPBE)", "signs": "agree"}, "in_rev-vdW-DF2": {"bonded": "C to 1 Ni; N to 1 Al", "bonds_to_the_slab_Å": {"C1–Ni(s)": [2.02], "N4–Al(s)": [2.02]}, "own_bonds_Å": {"C1–H2": 1.1, "C1–H3": 1.1, "C1–N4": 1.51, "N4–H5": 1.03, "N4–H6": 1.03}, "bader_charge_e": -0.43, "bader_charges_e": {"C1": 0.02, "H2": -0.02, "H3": 0.02, "N4": -1.19, "H5": 0.37, "H6": 0.37}, "work_function_eV": {"clean": 4.89, "with_it": 4.0}, "d_band_centre_of_the_bonded_atoms_when_clean_eV": -1.53, "largest_move_of_a_slab_atom_Å": 0.16, "poses_and_their_eV_above_it_on_the_structures_mesh": [["C to 1 Ni; N to 1 Al", 0.0], ["C to 1 Al; N to 1 Al", 0.07], ["C to 1 Al and 1 Ni; N to 1 Al", 0.08], ["C to 1 Al; N to 1 Ni", 0.34]], "structure_Å": "C1 0.00 0.00 1.86; H2 -0.01 -1.04 2.23; H3 -0.69 0.56 2.50; N4 1.41 0.51 2.01; H5 1.40 1.51 2.25; H6 1.95 0.01 2.74; Ni(s) -0.59 0.35 -0.04; Al(s) 2.02 0.40 0.08"}, "run_times": ["a search for a fragment's poses with the learned potential PET-MAD (70 atoms): 125 s on 16 vCPUs (AMD EPYC).", "relaxations with a learned potential, and not DFT (70 atoms): 13 s on one shared H100.", "rev-vdW-DF2 relaxation of a slab, 6 runs (64 to 70 atoms): 23 to 185 s each on 16 vCPUs (AMD EPYC).", "rev-vdW-DF2 single point on a slab, with a search for lower electronic states, 4 runs (64 to 70 atoms): 11 to 233 s each on 16 vCPUs (AMD EPYC, Intel Xeon).", "r²SCAN+rVV10 single point on a slab, with a search for lower electronic states, 2 runs (64 to 70 atoms): 71 to 115 s each on 16 vCPUs (AMD EPYC).", "optB88-vdW single point on a slab, with a search for lower electronic states, 2 runs (64 to 70 atoms): 18 to 43 s each on 16 vCPUs (AMD EPYC).", "RPBE single point on a slab, with a search for lower electronic states, 2 runs (64 to 70 atoms): 17 to 32 s each on 16 vCPUs (AMD EPYC).", "rev-vdW-DF2 force constants of an adsorbate by finite differences in the DFT code (70 atoms): 538 s on 16 vCPUs (AMD EPYC)."]}